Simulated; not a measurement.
{"material": "amorphous Ge₃₀Ga₉Te₃₁Se₃₀", "family": "selector and phase-change alloys", "design": {"base": "Ge", "second": "Te", "second_percent": 31, "third": "Se", "third_percent": 30, "fourth": "Ga", "fourth_percent": 9}, "nominal_atomic_percent": {"Ga": 9.0, "Ge": 30.0, "Se": 30.0, "Te": 31.0}, "method": "One cell of this glass, which learned potentials quenched from the melt and DFT then relaxed. One cell's values scatter about the glass's. The melts were cooled under a load, which was chosen to bring six trial glasses near their measured densities. So fast a quench leaves more disorder than a real glass has, and the composition may really crystallise or unmix. VASP then calculated the cells in r²SCAN+rVV10 at one k-point, without spin. A cell counts as relaxed if no force is over 0.15 eV/Å. A learned potential proposes how the ions follow a strain or a field, and directions in which it slides are pinned. That can leave one cell's modulus a fifth too high. The moduli are Voigt's averages, an upper bound. Neighbours are counted within 0.4 Å of the sum of their covalent radii but not across four-membered rings, and their means are over the atoms. The mean bond length averages each kind of bond's median. The formation energy is from the elements' crystals and molecules, whose runs had their own cutoff and k-meshes, with no correction. The electrons' responses are plain r²SCAN's. The spectrum is of independent electrons on a finer mesh, with the empty bands raised by HSE06's shift. Tauc's line is fitted where α is 100,000 to 400,000 per cm. The index is at 1550 nm, from that spectrum alone. The index leaves out the defects' absorption, below the Tauc gap or under 0.25 eV in r²SCAN. A nearly gapless cell's index can be a fifth from the others'.", "check_against_measurements": {"summary": "Against measurements on chalcogenide films and glasses, this method's mean error, and its root-mean-square error in a change, were: density 3% low and 4% (32 cases, and 1 with no value); Young's modulus 14% low and 20% (32 cases); index 7% high and 11% (18 cases); dielectric constant κ 4% high and 24% (8 cases, and 2 with no value); Tauc gap 22% low and 29% (27 cases). Over amorphous materials of all sorts, they were 1% high and 2% for 50 bond lengths, and 1% high and 13% for 53 coordination numbers. Between like materials the Tauc gap did no better than predicting no change. There were too few cases to judge dielectric constant κ. No formation energy or thermal conductivity was compared.", "properties": {"density": {"bar": "met", "least_change_taken_as_resolved": "10%"}, "Young's modulus": {"bar": "missed, with an error in a change of 20%, against a bar of 13% and 44% for predicting no change", "least_change_taken_as_resolved": "22%"}, "refractive index": {"bar": "missed, with an error in a change of 11%, against a bar of 3.5% and 22% for predicting no change", "least_change_taken_as_resolved": "13%"}, "mean bond length": {"bar": "missed, with an error in a change of 2.7% among films, against a bar of 2% and 22% for predicting no change", "least_change_taken_as_resolved": "4%"}, "mean coordination number": {"bar": "missed, with an error in a change of 13% (15% among films), against a bar of 10% and 69% for predicting no change", "least_change_taken_as_resolved": "17%"}}, "failed": {"Tauc gap, between like materials": "an error in a change of 29%, against a bar of 9% and 24% for predicting no change"}}, "atoms_in_the_cell": {"Ga": 10, "Ge": 30, "Se": 30, "Te": 31}, "density_g_per_cm3": 5.011, "youngs_modulus_gpa": 24.523, "mean_coordination": 2.851, "mean_bond_length_angstrom": 2.543, "formation_energy_ev_per_atom": -0.163, "bulk_modulus_gpa": 19.36, "shear_modulus_gpa": 9.513, "failures": [], "structure_from_the_learned_potential": {"cubic_cell_side_angstrom": 14.47, "positions_angstrom": {"Ga": [[7.183, 7.012, 6.257], [6.455, 3.878, 7.165], [4.286, 10.878, 12.655], [5.156, 10.018, 4.983], [11.277, 6.154, 12.864], [8.731, 8.162, 9.78], [13.974, 14.146, 13.876], [11.573, 3.301, 14.434], [13.103, 2.705, 11.587], [6.697, 13.821, 12.486]], "Ge": [[3.223, 0.021, 12.97], [0.711, 3.206, 8.484], [8.303, 1.485, 13.774], [5.546, 2.831, 3.534], [0.18, 10.203, 8.144], [3.911, 6.53, 14.447], [10.645, 5.616, 2.661], [9.043, 10.713, 3.595], [6.403, 6.189, 9.942], [13.872, 4.899, 5.232], [11.466, 11.974, 0.722], [2.488, 9.275, 8.34], [8.018, 8.242, 2.757], [7.948, 10.626, 14.162], [12.942, 2.302, 8.071], [3.341, 1.261, 6.502], [13.504, 6.246, 9.649], [3.29, 5.875, 3.667], [7.06, 0.151, 7.387], [1.445, 10.203, 4.918], [10.457, 13.782, 6.764], [5.075, 2.769, 12.277], [9.867, 9.367, 13.174], [1.686, 8.083, 12.3], [13.123, 7.367, 5.173], [1.112, 11.613, 11.495], [10.368, 2.924, 6.22], [0.642, 7.2, 1.472], [7.42, 10.832, 7.029], [8.163, 3.284, 3.581]], "Se": [[7.062, 11.668, 4.767], [2.351, 1.485, 8.634], [5.441, 6.1, 7.698], [0.495, 3.99, 10.747], [3.277, 11.532, 10.565], [6.028, 7.8, 4.274], [1.557, 6.045, 13.573], [4.517, 3.312, 5.761], [11.973, 13.082, 13.156], [4.065, 8.456, 12.65], [1.054, 14.065, 11.884], [4.639, 4.488, 2.076], [3.058, 7.802, 1.962], [11.649, 4.275, 7.923], [8.821, 0.171, 11.847], [11.526, 9.599, 0.415], [6.493, 0.241, 0.22], [9.141, 7.138, 13.289], [10.934, 3.839, 12.111], [6.711, 11.405, 12.174], [12.946, 7.385, 11.787], [8.248, 4.77, 5.768], [10.88, 7.489, 4.108], [8.718, 5.719, 9.686], [5.231, 10.055, 7.397], [2.225, 8.274, 6.068], [13.729, 11.345, 10.057], [6.472, 8.467, 10.486], [12.171, 5.584, 0.723], [4.879, 0.434, 11.18]], "Te": [[12.671, 8.473, 7.592], [9.013, 8.73, 7.079], [1.985, 0.922, 4.322], [10.312, 10.009, 10.704], [7.31, 2.224, 8.959], [12.759, 12.949, 2.759], [4.695, 13.622, 7.083], [8.464, 0.439, 5.218], [3.383, 11.212, 3.557], [6.229, 9.318, 1.048], [3.173, 2.384, 14.022], [13.961, 9.215, 3.495], [1.654, 7.144, 9.786], [1.484, 5.202, 7.079], [8.164, 5.434, 1.87], [9.997, 1.707, 1.233], [12.347, 0.756, 10.062], [10.944, 11.617, 5.254], [4.312, 4.8, 10.845], [13.986, 2.304, 14.1], [8.191, 12.629, 8.737], [3.806, 12.554, 0.118], [11.606, 3.502, 3.803], [0.458, 12.091, 6.378], [0.827, 4.846, 2.897], [12.67, 0.959, 5.868], [4.408, 0.489, 3.082], [8.934, 12.498, 1.359], [0.709, 12.967, 1.358], [7.312, 3.749, 13.041], [0.688, 10.139, 13.608]]}}, "structure_relaxed_by_dft": {"cubic_cell_side_angstrom": 14.501, "positions_angstrom": {"Ga": [[7.122, 7.025, 6.27], [6.465, 3.88, 7.134], [4.288, 10.906, 12.72], [5.211, 9.992, 4.915], [11.317, 6.208, 12.899], [8.713, 8.193, 9.778], [14.016, 14.134, 13.905], [11.576, 3.332, 14.445], [13.134, 2.698, 11.596], [6.712, 13.866, 12.547]], "Ge": [[3.197, 0.004, 12.965], [0.713, 3.245, 8.512], [8.291, 1.514, 13.906], [5.532, 2.826, 3.466], [0.307, 10.191, 8.194], [3.975, 6.6, 0.051], [10.703, 5.621, 2.672], [9.241, 10.659, 3.572], [6.415, 6.198, 9.971], [14.002, 4.826, 5.227], [11.5, 11.99, 0.718], [2.619, 9.24, 8.465], [8.032, 8.145, 2.804], [7.967, 10.638, 14.214], [12.968, 2.37, 8.069], [3.314, 1.3, 6.49], [13.46, 6.344, 9.719], [3.236, 5.886, 3.677], [7.013, 0.118, 7.33], [1.518, 10.217, 4.947], [10.439, 13.888, 6.764], [5.111, 2.749, 12.299], [9.867, 9.397, 13.2], [1.669, 8.112, 12.363], [13.215, 7.309, 5.218], [1.123, 11.586, 11.556], [10.403, 2.954, 6.202], [0.655, 7.357, 1.37], [7.445, 10.858, 6.999], [8.167, 3.255, 3.577]], "Se": [[7.16, 11.573, 4.706], [2.335, 1.501, 8.634], [5.414, 6.075, 7.727], [0.522, 3.942, 10.796], [3.293, 11.504, 10.598], [5.958, 7.723, 4.26], [1.632, 6.063, 13.646], [4.542, 3.328, 5.714], [12.017, 13.056, 13.171], [4.073, 8.498, 12.728], [1.025, 14.041, 11.879], [4.623, 4.536, 2.035], [3.053, 7.861, 2.038], [11.717, 4.379, 7.806], [8.814, 0.265, 11.922], [11.518, 9.603, 0.424], [6.468, 0.235, 0.261], [9.155, 7.172, 13.32], [10.974, 3.886, 12.121], [6.708, 11.442, 12.245], [12.999, 7.49, 11.896], [8.219, 4.834, 5.735], [10.963, 7.51, 4.084], [8.726, 5.737, 9.719], [5.232, 10.126, 7.324], [2.384, 8.333, 6.113], [13.791, 11.223, 10.118], [6.448, 8.491, 10.471], [12.206, 5.601, 0.703], [4.875, 0.396, 11.192]], "Te": [[12.801, 8.474, 7.662], [8.991, 8.713, 7.058], [1.929, 0.97, 4.322], [10.306, 10.027, 10.719], [7.271, 2.195, 8.919], [12.757, 12.982, 2.752], [4.634, 13.652, 7.012], [8.419, 0.396, 5.161], [3.424, 11.245, 3.548], [6.278, 9.274, 1.071], [3.153, 2.362, 14.006], [14.068, 9.194, 3.538], [1.61, 7.139, 9.855], [1.515, 5.258, 7.131], [8.209, 5.433, 1.821], [10.028, 1.784, 1.316], [12.295, 0.815, 10.03], [10.947, 11.628, 5.373], [4.333, 4.784, 10.88], [13.967, 2.262, 14.119], [8.176, 12.663, 8.734], [3.772, 12.596, 0.133], [11.705, 3.504, 3.801], [0.551, 12.109, 6.43], [0.752, 4.977, 2.8], [12.645, 0.98, 5.873], [4.319, 0.498, 3.065], [8.977, 12.516, 1.346], [0.71, 13.056, 1.42], [7.257, 3.807, 13.247], [0.654, 10.175, 13.717]]}}, "run_times": ["melt and quench on a learned NEP in LAMMPS, and an anneal on PET-MAD-S 1.6, 6 runs (96 to 101 atoms): 1,000 to 1,502 s each on 4 vCPUs (AMD EPYC).", "r²SCAN+rVV10 relaxation in VASP, 6 runs (96 to 101 atoms): 448 to 1,164 s each on 16 vCPUs (AMD EPYC).", "r²SCAN response to a field in VASP, 4 runs (96 to 101 atoms): 1,005 to 2,449 s each on 16 vCPUs (AMD EPYC, Intel Xeon).", "r²SCAN+rVV10 force constants in VASP, 4 runs (96 to 101 atoms): 527 to 1,086 s each on 16 vCPUs (AMD EPYC, Intel Xeon).", "r²SCAN+rVV10 elastic constants in VASP, 6 runs (96 to 101 atoms): 688 to 1,196 s each on 16 vCPUs (AMD EPYC).", "HSE06 levels in VASP, 4 runs (96 to 101 atoms): 194 to 256 s each on 16 vCPUs (AMD EPYC).", "r²SCAN optical spectrum in VASP, 4 runs (96 to 101 atoms): 565 to 802 s each on 16 vCPUs (AMD EPYC)."]}